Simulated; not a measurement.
{"material": "A monolayer of SnTe, of SnS's type, at −4% biaxial strain", "series": ["A monolayer of SnTe: the biaxial strain changes"], "method": "Plane-wave PAW DFT in VASP, with static nuclei and a dipole correction, for a free-standing layer. It's relaxed in r²SCAN+rVV10 at 500 eV and 10×10 k-points, and everything is relaxed again in each of r²SCAN, PBEsol and LDA. The strain is from each method's own relaxed lattice (positive is tensile), and is held. No larger cell was tried, so an antipolar or other form could lie lower. HSE06 gives single points on the r²SCAN+rVV10 structures, at 350 eV and 8×8 k-points. Levels are generalised Kohn–Sham ones, on the mesh and the lines of symmetry, or for HSE06 on its mesh and at the main method's edges and valleys. Spin–orbit coupling is left out unless it's named, and starts with spin were tried in r²SCAN+rVV10. The layer's type of structure is assumed, and it may never have been made in that form. The polar form is tested by shaking it and relaxing it again without symmetry, in one cell. A reversal is the same in every cell, on the polar form's lattice. Its path is a climbing-image elastic band without symmetry, by way of the lowest of several forms that lie midway between the polarities. Any other of those that lies under that band's top gets a band too, and the lowest top, to within 1%, is the barrier. It's tested for a lower way beside it, by its curvatures or, if it's a midway form, by a shake. HSE06's barrier is only the highest of its energies at the summits and wells of r²SCAN+rVV10's path, and not its own saddle's. Real layers switch by nuclei and moving walls, so the barrier gives no coercive field or Curie temperature. The FFT grids are set by hand, so that compared runs share them, and VASP warns wherever one is under its accurate size.", "definitions": "The layer has two puckered planes, in a rectangular cell of 4 atoms. Its polar shift is the metals' along x (armchair), against the chalcogens that they face across the layer. The polarisation is the dipole per area, from Berry phases on the straight way from no shift, and the effective charge is a metal's share of that dipole over the shift.", "known_errors": ["Against measurements, r²SCAN+rVV10's mean absolute error, as a share of their mean, is 0.4% for lattice constants (16 values; 8% in changes between like cases, with 15 of 16 the right way; mark met); 21% for polar displacements in the types of NbOI₂ and CuInP₂S₆ (8 values, mostly too low; 33% in changes between like cases, with 5 of 5 the right way; mark missed); 5% for the metals' pairing in NbOI₂'s type (3 values, mostly too high; 16% in changes between like cases, with 3 of 3 the right way; mark met); and it's right on whether one cell is polar, antipolar or centred for 17 of 17 compounds (mark met). The marks are our own, and were set beforehand. Nearly all those measurements are of bulk crystals, and some at room temperature. They don't include the lattices of SnS, SnSe, GeS or GeSe, on which the methods differ far more.", "Polarisations and barriers weren't checked against measurements. In an early sample of these monolayers, r²SCAN+rVV10's barriers differ from the RPA's by 4.6% (4 cases, mostly above, and 8% at worst). A barrier depends steeply on the lattice. Repeats with other shakes and four times the search found no lower form, and moved the relaxed barriers by up to 0.2 meV a cell in SnS, GeSe and In₂Se₃, and 2.5 meV (0.9%) in CuInP₂S₆.", "In an early sample, Quantum ESPRESSO differs from VASP by 0.1% (2 cases, mostly below, and 0.8% at worst) in the polarisation, and 3.0% (2 cases, and 47% at worst) in the barrier. Each such percentage is the sum of the differences' sizes over the sum of the values'. A later case can differ by more than the sample's worst.", "Band edges and gaps weren't checked against measurements. These methods' gaps, HSE06's included, are usually under a free layer's quasiparticle gap."], "doubts": ["Some of these results are doubtful; see the notes after them."], "verdict": {"r²SCAN+rVV10": "It has no polar well of 0.1 meV a cell or more.", "PBEsol": "It has no polar well of 0.1 meV a cell or more.", "LDA": "It has no polar well of 0.1 meV a cell or more.", "methods_agree_on_whether_it_has_a_stable_polar_form": "too close to tell in some"}, "form_relaxed_from_a_polar_start": {"r²SCAN+rVV10": {"lattice_A": [4.421, 4.321], "thickness_A": 3.2, "polar_shift_A": 0.001}, "PBEsol": {"lattice_A": [4.294, 4.294], "thickness_A": 3.31, "polar_shift_A": 0.0}, "LDA": {"lattice_A": [4.258, 4.259], "thickness_A": 3.29, "polar_shift_A": 0.0}, "r²SCAN+rVV10_bonds_A": ["Sn: 1 Te at 2.92, 4 Te at 3.10"], "tension_along_x_and_y_N_per_m": {"r²SCAN+rVV10": [-2.78, -3.34], "PBEsol": [-3.76, -3.76], "LDA": [-3.99, -3.99]}, "gap_eV": {"r²SCAN+rVV10": 0.328, "PBEsol": 0.3, "PBEsol with spin–orbit coupling": 0.154, "LDA": 0.259, "HSE06": 0.475}, "valence_and_conduction_edges_against_the_vacuum_above_eV": {"r²SCAN+rVV10": [-3.535, -3.207], "PBEsol": [-3.443, -3.143], "PBEsol with spin–orbit coupling": [-3.425, -3.271], "LDA": [-3.546, -3.287], "HSE06": [-3.622, -3.147]}, "their_places": {"r²SCAN+rVV10": ["0.83 of the way from Γ to X", "0.11 of the way from Y to S"], "PBEsol with spin–orbit coupling": ["0.80 of the way from Γ to Y", "0.80 of the way from Γ to X"], "HSE06": ["0.83 of the way from Γ to X", "0.84 of the way from Γ to Y"]}}, "other_forms'_energies_on_that_lattice_meV_per_cell": {"with no polar shift": {"r²SCAN+rVV10": 0.0, "PBEsol": 0.0, "LDA": 0.0}, "with the cell's two metals shifted opposite ways": {"r²SCAN+rVV10": "relaxes to no shift", "PBEsol": "relaxes to no shift", "LDA": "relaxes to no shift"}, "relaxed from a start with the two planes slid opposite ways, and the metals close together between the chalcogens": {"r²SCAN+rVV10": 72.16, "PBEsol": 115.9, "LDA": 107.78}}, "r²SCAN+rVV10_structure_relaxed_from_a_polar_start": {"cell_A": [[4.4209, 0.0, 0.0], [0.0, 4.3205, 0.0], [0.0, 0.0, 18.0]], "fractional_positions": {"Sn": "0.0425 0.0000 0.5734; 0.5425 0.5000 0.4266", "Te": "0.5423 0.5000 0.5889; 0.0423 0.0000 0.4111"}}, "notes_on_the_results": {"doubts": ["In r²SCAN the polar well is so shallow that twice as many k-points along each side change its depth by over a third. So no structure, polarisation, energies or bands are given in r²SCAN.", "Quantum ESPRESSO wasn't run. It takes PBEsol's structures, and in PBEsol there is no stable polar form with a known path of reversal."]}, "run_times": ["r²SCAN+rVV10 relaxation in VASP (4 atoms): 463 s on 32 vCPUs (AMD EPYC).", "r²SCAN+rVV10 relaxation in VASP, 6 runs (4 atoms): 60 to 905 s each on 16 vCPUs (AMD EPYC, Intel Xeon).", "r²SCAN+rVV10 single point and bands in VASP (4 atoms): 261 s on 32 vCPUs (AMD EPYC).", "r²SCAN relaxation in VASP, 8 runs (4 atoms): 425 to 1,190 s each on 16 vCPUs (AMD EPYC, Intel Xeon).", "r²SCAN single point and bands in VASP (4 atoms): 83 s on 32 vCPUs (AMD EPYC).", "r²SCAN elastic band in VASP (4 atoms): 742 s on 32 vCPUs (AMD EPYC).", "r²SCAN Berry phases in VASP (4 atoms): 456 s on 32 vCPUs (Intel Xeon).", "r²SCAN single points in VASP, 10 runs (4 atoms): 90 to 242 s each on 32 vCPUs (AMD EPYC, Intel Xeon).", "PBEsol relaxation in VASP, 5 runs (4 atoms): 45 to 445 s each on 8 vCPUs (AMD EPYC, Intel Xeon).", "PBEsol single point and bands in VASP (4 atoms): 76 s on 16 vCPUs (AMD EPYC).", "PBEsol single point and bands with spin–orbit coupling in VASP (4 atoms): 190 s on 32 vCPUs (AMD EPYC).", "PBEsol relaxation in VASP (4 atoms): 275 s on 16 vCPUs (AMD EPYC).", "LDA relaxation in VASP, 5 runs (4 atoms): 48 to 458 s each on 8 vCPUs (AMD EPYC, Intel Xeon).", "LDA single point and bands in VASP (4 atoms): 75 s on 16 vCPUs (AMD EPYC).", "LDA relaxation in VASP (4 atoms): 260 s on 16 vCPUs (AMD EPYC).", "HSE06 single point in VASP (4 atoms): 1,390 s on 32 vCPUs (AMD EPYC).", "r²SCAN+rVV10 single points with spin in VASP (4 atoms): 304 s on 16 vCPUs (AMD EPYC)."]}